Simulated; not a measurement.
{"formula": "HfPd2Zn", "space_group": "P4/mmm", "property": "Bader charges", "method": {"name": "r²SCAN, with Bader's analysis of the density", "program": "our DFT code", "known_error": "In our tests on over 100 crystals, our DFT code's and VASP's mean charges of an element differed by 0.01 e in the median, and by about 0.3 e at most, in perchlorates, where our DFT code's match a calculation with all the electrons."}, "notes": ["A Bader charge is not an oxidation state: in a salt it's usually smaller, and in an alloy it also counts how the atoms share the space.", "Our own script averages the atoms' charges, and gives any maximum of the density on a bond between two like atoms of a non-metal or metalloid to those atoms.", "Electrons between the atoms, as in an electride, count as an atom's unless the density has a maximum there.", "The values leave out spin–orbit coupling."], "values": {"mean_charges_e": {"Hf": 1.76, "Pd": -1.01, "Zn": 0.27}, "mean_basin_volumes_Å3": {"Hf": 13.0, "Pd": 19.4, "Zn": 13.0}}, "structure": {"cell": {"a": 3.291, "c": 5.981}, "sites": [["Hf", "1a", 0, 0, 0], ["Pd", "2h", 0.5, 0.5, 0.2613], ["Zn", "1b", 0, 0, 0.5]], "relaxed_in": "r²SCAN", "starting_structure": "a calculated one from the Alexandria database"}, "ground_state": {"method": "r²SCAN", "program": "our DFT code", "energy_above_hull_meV_per_atom": 68, "magnetic_order": "none"}, "notes_on_the_results": {"notes": ["The remaining notes are on the crystal's structure and ground state.", "The crystal lies 68 meV per atom above another structure of this formula, one from OQMD in space group Pmmn."]}, "run_times": {"this_property": ["Our DFT code, r²SCAN single point with Bader charges (4 atoms, 3,136 k-points): 41 s on 4 vCPUs (Intel Xeon)."]}}